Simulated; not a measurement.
{"subject": "Diffusion of one Co adatom on Cu(111) with W in a quarter of its top layer", "series": ["Adatoms on Cu(111) with W in a quarter of its top layer, in which the adatom changes", "Co adatoms on Cu(111), with a solute in a quarter of its top layer, in which the solute changes"], "substrate": "The cell has Cu₆₀W₄ and one adatom, in 10.08 × 10.08 Å at 60°, and is 21.7 Å high. It was cut from the fcc crystal (a = 3.564 Å in PBEsol), with close-packed rows along x, and its lowest 32 atoms are held. The added element's arrangement is a chosen model, p(2×2), and wasn't compared with others, such as mixed, clustered or misfitted ones. In PBEsol the slab's moments of over 0.3 μB are all parallel. The clean slab was relaxed in each semilocal method, also from one random shake, which found nothing lower by over 0.02 eV. No other reconstruction was tried, whatever the real face does.", "method": {"PBEsol": "Plane-wave PAW in the DFT code, with a cutoff of 420 eV (the middle of a smooth one), 3 × 3 k-points centred on Γ, Gaussian smearing of 0.15 eV extrapolated to zero, and a dipole correction. Spin is collinear, with a free moment. Each site and saddle is converged to 0.03 eV/Å on DFT's own forces, and each saddle's DFT curvature along its path is negative or nearly zero, unless a doubt says otherwise. Forces had an SCF tolerance of 1e-6 eV an atom, which is looser than the default. Each energy had the default, and the program's search for lower electronic states. In a magnetic slab that search keeps the order of the slab's moments.", "r²SCAN+rVV10": "Converged in the same way at its own lattice constant (-0.1%), with a cutoff of 510 eV. Its points began at PBEsol's, and it had no search of its own for other sites or paths.", "RPBE": "Converged in the same way at its own lattice constant (+3.1%), with a cutoff of 420 eV. Its points began at PBEsol's, and it had no search of its own for other sites or paths.", "search": "The learned potential PET-OMat-S v1.0.0 and then PET-OMAD-S v1.0.0, corrected to this case's 41 PBEsol points, proposed the structures. From 10 unlike places it found 2 sites and traced 3 paths between sites, and 6 exchanges with one surface atom, of which DFT followed the lowest if it came within about 0.6 eV of the hops. Every energy here is DFT's, but which sites a saddle joins, and the stability of each point in other directions, rest on that corrected potential.", "left_out": "The energies have no zero-point or thermal part, and no spin–orbit coupling. The cell is neutral, and the surface has no defects but those named."}, "known_errors": ["No measurement on a strained, capped, alloyed or partly covered metal was compared. Against 87 measured barriers on flat faces, mostly of metals, r²SCAN+rVV10's median error is 26% (0.08 eV), more often too high than too low, which misses our mark of 20%. Between cases that share an adatom or a substrate and differ by over 0.1 eV, it has the right order in 169 of 186 pairs, with a mean error of 47% of the mean difference. The measurements have errors too, and those of different laboratories sometimes differ severalfold. On the 67 that all three have, the median errors are 25% in r²SCAN+rVV10, 26% in PBEsol and 19% in RPBE.", "Against 26 measured adsorption energies of metal atoms, nearly all on metals, r²SCAN+rVV10's median error is 26% (0.53 eV; always guessing the measured median gives 15%), and it binds too strongly in 21. That misses our mark of 10%.", "A harder search from other starts, begun on another potential, was made for 24 random cases of this sort. It changed none of 31 barriers by over 0.03 eV, and 2 more had a value in only one of the searches. Rearranged structures are only met by chance, and it met one over 0.1 eV below the usual search's lowest in 1 of those cases. In one its lowest site was 1.6 eV (20%) higher.", "In 15 random cases on flat metals, two more layers with a finer k-mesh and more vacuum changed barriers by a mean of 0.01 eV (2% of their mean size) and at most 0.03 eV, and adsorption energies by a mean of 0.04 eV (1% or less of their mean size) and at most 0.14 eV. In 1 case the larger cell gave no barrier. In one more the two cells' lowest sites were unlike structures, 2.8 eV apart.", "In 11 random cases on flat metals, a wider cell changed barriers by a mean of 0.01 eV (3% of their mean size) and at most 0.07 eV, and adsorption energies by a mean of 0.04 eV (1% of their mean size) and at most 0.11 eV. In one more the two cells' lowest sites were unlike structures, 1.1 eV apart."], "meanings": "An adsorption energy is from the clean slab and the free atom, and is negative where the atom binds. A barrier for hopping is the highest saddle on the lowest route that was found from the adatom's lowest site to a copy of it, less that site's energy. A structure counts as rearranged, and not as a site, if an atom of the slab has left its place, or if the adatom lies over 2 Å below where it would touch the slab from above (by covalent radii). In an exchange the adatom takes a surface atom's place, and that atom becomes the adatom. Its barrier also counts from the lowest site.", "doubts": ["Some of these results are doubtful; see the notes after them."], "energies_eV": {"barrier for hopping, in the easiest direction": {"PBEsol": 0.318, "r²SCAN+rVV10": 0.395, "RPBE": 0.29}, "barrier for exchange with a surface atom": {"PBEsol": 0.614, "r²SCAN+rVV10": 0.583, "RPBE": 0.673}, "adsorption energy": {"PBEsol": -4.523, "r²SCAN+rVV10": -3.693, "RPBE": -3.335}, "energy after an exchange, from the adatom's lowest site": {"PBEsol": -1.16}, "adsorption energy in the rearranged structure": {"PBEsol": -5.279}}, "agreement_between_methods": ["The barrier for hopping spans 0.105 eV among these 3 methods, or 31% of their mean size.", "The adsorption energy spans 1.188 eV among these 3 methods, or 31% of their mean size.", "Of the easiest hop and exchange, the easiest hop is lower in PBEsol, r²SCAN+rVV10 and RPBE.", "They agree on the sign of each energy that more than one of them gives."], "routes_in_PBEsol": {"barrier for hopping, in the easiest direction": "Routes of this height span the whole plane. On the corrected potential one of them has 3 moves, of 2.8, 1.3 and 1.3 Å, and advances by (-2.5, -4.4) Å.", "barrier for exchange with a surface atom": "On the corrected potential the Cu atom that is pushed out ends 2.3 Å from where the adatom was."}, "sites_and_saddles_in_PBEsol": {"lowest site": {"place": "an fcc hollow (above no atom of the second layer)", "nearest_neighbours_A": "1 W at 2.12", "height_over_the_clean_slab's_outermost_atom_A": 1.68, "most_displaced_atom_of_the_slab": "Cu, by 0.08 Å", "adatom's_Bader_charge_e": -0.04, "adatom's_Hirshfeld_moment_muB_along_the_top_layer's": 0.55, "change_in_the_work_function_eV": -0.42, "atoms_around_the_adatom_A": "Co 0.00 0.00 0.00; W -1.12 -0.65 -1.68; Cu 0.12 1.62 -1.69; Cu 1.47 -0.71 -1.68; Cu -2.37 1.54 -1.64; Cu 0.15 -2.83 -1.64; Cu 2.67 1.54 -1.68; Cu -1.12 0.81 -3.79; Cu 0.15 -1.38 -3.79; Cu -3.64 -0.66 -1.67; Cu -2.39 -2.83 -1.67; Cu 1.39 0.80 -3.76"}, "saddle of the hop": {"energy_over_the_lowest_site_eV": 0.318, "nearest_neighbours_A": "1 W at 2.23, 1 Cu at 2.26, 1 Cu at 2.31", "height_over_the_clean_slab's_outermost_atom_A": 1.38, "most_displaced_atom_of_the_slab": "Cu, by 0.73 Å", "adatom's_Bader_charge_e": -0.01, "adatom's_Hirshfeld_moment_muB_along_the_top_layer's": 0.98, "change_in_the_work_function_eV": -0.19, "adatom's_rough_share_of_the_motion_along_the_path": 0.22, "atoms_around_the_adatom_A": "Co 0.00 0.00 0.00; W 0.28 1.77 -1.33; Cu -1.54 0.02 -1.66; Cu 1.80 -0.24 -1.41; Cu 0.34 -2.30 -1.28; Cu -2.25 2.19 -1.12; W -2.17 -2.32 -1.42; Cu 0.31 -0.91 -3.40; Cu 2.87 1.97 -1.39; Cu -3.68 -0.31 -0.81; Cu -0.90 1.27 -3.56; W 2.89 -2.45 -1.38; Cu 1.63 1.22 -3.49"}, "saddle of the exchange": {"energy_over_the_lowest_site_eV": 0.614, "nearest_neighbours_A": "1 Cu at 2.23, 1 Cu at 2.26, 1 W at 2.29", "height_over_the_clean_slab's_outermost_atom_A": 1.43, "most_displaced_atom_of_the_slab": "Cu, by 1.53 Å, with its neighbours 1 Co at 2.23, 1 Cu at 2.27, 1 Cu at 2.36, 1 W at 2.58, 1 W at 2.65 Å", "adatom's_Bader_charge_e": -0.03, "adatom's_Hirshfeld_moment_muB_along_the_top_layer's": 1.26, "change_in_the_work_function_eV": -0.14, "adatom's_rough_share_of_the_motion_along_the_path": 0.43, "atoms_around_the_adatom_A": "Co 0.00 0.00 0.00; Cu 1.48 -1.64 -0.34; Cu -0.73 1.32 -1.69; W 1.68 0.82 -1.31; Cu -1.81 -0.93 -1.47; W -0.44 -3.01 -1.39; Cu 0.61 0.43 -3.56; Cu 0.72 3.31 -1.41; W -3.19 1.19 -1.42; Cu 3.44 -0.98 -1.47; Cu -0.61 -1.72 -3.54; Cu -1.85 3.32 -1.44; Cu -1.92 0.45 -3.58"}, "end of the exchange": {"energy_over_the_lowest_site_eV": -1.16, "nearest_neighbours_A": "1 Cu at 2.27, 2 W at 2.33, 2 Cu at 2.38, 2 Cu at 2.40", "height_over_the_clean_slab's_outermost_atom_A": -0.18, "most_displaced_atom_of_the_slab": "Cu, by 1.95 Å, with its neighbours 1 Co at 2.27, 2 Cu at 2.38, 1 W at 2.97, 1 W at 2.98 Å", "place": "in the place of the atom that it pushed out", "adatom's_Bader_charge_e": -0.19, "adatom's_Hirshfeld_moment_muB_along_the_top_layer's": 0.0, "change_in_the_work_function_eV": -0.25, "atoms_around_the_adatom_A": "Co 0.00 0.00 0.00; Cu 1.25 -0.72 1.75; W -0.88 -2.15 0.24; W 1.42 1.83 0.24; Cu -2.37 -0.10 0.21; Cu -1.10 2.10 0.21; Cu -1.03 -0.88 -1.98; Cu 0.25 1.33 -1.98; Cu 1.50 -0.87 -1.89; Cu 1.59 -2.45 0.14; Cu 2.91 -0.15 0.13; Cu -2.26 1.31 -1.91; Cu 0.26 -3.06 -1.92; Cu 2.78 1.30 -1.92; Cu -3.52 -0.89 -1.92; Cu -0.99 3.50 -1.92; Cu -1.00 0.58 -3.98; W -3.60 2.08 0.17; Cu -3.46 -2.35 0.18; Cu 0.30 4.18 0.18"}, "other site 1": {"energy_over_the_lowest_site_eV": 0.021, "place": "an hcp hollow (above an atom of the second layer)", "nearest_neighbours_A": "1 W at 2.12", "height_over_the_clean_slab's_outermost_atom_A": 1.71, "most_displaced_atom_of_the_slab": "Cu, by 0.07 Å", "adatom's_Bader_charge_e": -0.04, "adatom's_Hirshfeld_moment_muB_along_the_top_layer's": 0.66, "change_in_the_work_function_eV": -0.41, "atoms_around_the_adatom_A": "Co 0.00 0.00 0.00; W 0.00 -1.29 -1.69; Cu 1.31 0.93 -1.71; Cu -1.31 0.93 -1.71; Cu -2.53 -1.30 -1.67; Cu 2.53 -1.30 -1.67; Cu 0.00 3.06 -1.71; Cu 0.00 0.18 -3.82; Cu -1.28 -3.46 -1.72; Cu 1.28 -3.46 -1.72"}, "rearranged structure": {"energy_over_the_lowest_site_eV": -0.756, "nearest_neighbours_A": "1 Cu at 2.30, 2 W at 2.40, 2 Cu at 2.41", "height_over_the_clean_slab's_outermost_atom_A": 0.83, "most_displaced_atom_of_the_slab": "Cu, by 1.60 Å, with its neighbours 1 Co at 2.30, 1 Cu at 2.32, 2 Cu at 2.33, 1 Cu at 2.39, 1 Cu at 2.40, 1 W at 2.59, 2 W at 2.65 Å", "adatom's_Bader_charge_e": -0.11, "adatom's_Hirshfeld_moment_muB_along_the_top_layer's": 0.86, "change_in_the_work_function_eV": -0.02, "atoms_around_the_adatom_A": "Co 0.00 0.00 0.00; Cu -1.69 0.98 -1.21; W -1.51 -1.64 -0.87; W 0.67 2.13 -0.87; Cu 2.29 0.17 -0.75; Cu 0.99 -2.07 -0.75; Cu 0.86 -0.50 -2.75; Cu -3.23 -0.02 0.24; Cu -1.59 2.81 0.24; Cu -0.34 1.65 -3.06; Cu -1.60 -0.53 -3.06; Cu -0.32 -2.71 -2.92; Cu 2.19 1.63 -2.92; W 3.50 -2.02 -0.81"}}, "clean_surface": {"work_function_eV": {"PBEsol": 4.82, "r²SCAN+rVV10": 4.92, "RPBE": 4.63}, "top_layer's_d_band_centre_from_the_Fermi_level_eV": {"PBEsol": {"Cu": -3.04, "W": -0.66}}, "largest_Hirshfeld_moment_of_an_atom_muB": {"PBEsol": 0.5, "r²SCAN+rVV10": 1.25, "RPBE": 1.14}}, "free_atom": {"moment_muB": {"PBEsol": 3.0, "r²SCAN+rVV10": 3.0, "RPBE": 3.0}}, "notes_on_the_results": {"doubts": ["The search met a structure in which the atom has gone beneath the surface, or displaced or reacted with its atoms, and which is 0.76 eV lower in PBEsol. So any barriers are those of a metastable adatom, and the barrier to that structure, which wasn't calculated, may be lower.", "In PBEsol a path between sites that is lower than the hop leads down into a rearranged structure, on the corrected potential. It wasn't counted as a hop, so the atom may well sink or react before it hops, and no rates are given.", "The methods give the adatom unlike spins at its lowest site, with 0.6 μB in PBEsol, 2.0 μB in r²SCAN+rVV10 and 1.2 μB in RPBE."]}, "run_times": ["r²SCAN+rVV10 relaxation of a bulk metal in the DFT code (1 atoms): 8 s on 8 vCPUs (AMD EPYC).", "r²SCAN+rVV10 relaxation of a clean slab (64 atoms): 583 s on 16 vCPUs (AMD EPYC).", "PBEsol relaxation of a bulk metal in the DFT code (1 atoms): 7 s on 8 vCPUs (AMD EPYC).", "PBEsol relaxation of a clean slab, 2 runs (64 atoms): 58 to 523 s each on 16 vCPUs (AMD EPYC).", "search for sites and paths on the learned potential PET-OMat-S v1.0.0 (65 atoms): 696 s on 8 vCPUs (AMD EPYC).", "PBEsol single points that steer the search in the DFT code, 14 runs (65 atoms): 251 to 949 s each on 16 vCPUs (AMD EPYC, Intel Xeon).", "search for sites and paths on the learned potential PET-OMAD-S v1.0.0, corrected to the DFT points so far (65 atoms): 309 s on 16 vCPUs (AMD EPYC).", "search for sites and paths on the learned potential PET-OMAD-S v1.0.0, corrected to the DFT points so far, 2 runs (65 atoms): 372 to 427 s each on 8 vCPUs (AMD EPYC, Intel Xeon).", "PBEsol points that settle a minimum, and its search for lower states, in the DFT code, 4 runs (65 atoms): 517 to 904 s each on 16 vCPUs (AMD EPYC, Intel Xeon).", "PBEsol points that settle a saddle, and its search for lower states, in the DFT code, 2 runs (65 atoms): 442 to 1,290 s each on 16 vCPUs (Intel Xeon).", "PBEsol single point of a clean slab, with the search for lower states, in the DFT code (64 atoms): 554 s on 16 vCPUs (AMD EPYC).", "PBEsol states of a free atom in the DFT code (1 atoms): 26 s on 8 vCPUs (AMD EPYC).", "r²SCAN+rVV10 single point of a clean slab, with the search for lower states, in the DFT code (64 atoms): 324 s on 16 vCPUs (AMD EPYC).", "r²SCAN+rVV10 states of a free atom in the DFT code (1 atoms): 152 s on 8 vCPUs (AMD EPYC).", "r²SCAN+rVV10 points that settle a minimum, and its search for lower states, in the DFT code, 2 runs (65 atoms): 1,102 to 1,361 s each on 16 vCPUs (AMD EPYC).", "r²SCAN+rVV10 points that settle a saddle, and its search for lower states, in the DFT code, 2 runs (65 atoms): 2,208 to 8,041 s each on 16 vCPUs (AMD EPYC, Intel Xeon).", "RPBE relaxation of a bulk metal in the DFT code (1 atoms): 6 s on 8 vCPUs (AMD EPYC).", "RPBE relaxation of a clean slab, 2 runs (64 atoms): 55 to 228 s each on 16 vCPUs (AMD EPYC).", "RPBE single point of a clean slab, with the search for lower states, in the DFT code (64 atoms): 483 s on 16 vCPUs (AMD EPYC).", "RPBE states of a free atom in the DFT code (1 atoms): 30 s on 8 vCPUs (AMD EPYC).", "RPBE points that settle a minimum, and its search for lower states, in the DFT code, 2 runs (65 atoms): 830 to 978 s each on 16 vCPUs (Intel Xeon).", "RPBE points that settle a saddle, and its search for lower states, in the DFT code, 2 runs (65 atoms): 1,503 to 3,072 s each on 16 vCPUs (AMD EPYC, Intel Xeon)."]}